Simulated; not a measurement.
{"material": "amorphous Si₅₅Al₄₅ oxynitride with 46% N", "family": "silicate glasses and oxynitrides", "design": {"base": "Si", "second": "Al", "second_percent": 45, "third": null, "third_percent": 0, "fourth": null, "fourth_percent": 0, "nitrogen": 46}, "nominal_atomic_percent": {"Al": 18.42, "N": 27.17, "O": 31.9, "Si": 22.51}, "method": "One cell of this glass, which learned potentials quenched from the melt and DFT then relaxed. One cell's values scatter about the glass's. Springs kept the hot anions from pairing. So fast a quench leaves more disorder than a real glass has, and the composition may really crystallise or unmix. VASP then calculated the cells in r²SCAN+rVV10 at one k-point, without spin. A cell counts as relaxed if no force is over 0.15 eV/Å. A learned potential proposes how the ions follow a strain or a field, and directions in which it slides are pinned. That can leave one cell's modulus a fifth too high. The moduli are Voigt's averages, an upper bound. Neighbours are counted within 1.32 times the cation's usual distance to its three nearest anions, and their means are over the cations. The mean bond length averages each kind of bond's median. The formation energy is from the elements' crystals and molecules, whose runs had their own cutoff and k-meshes, with no correction. The electrons' responses are plain r²SCAN's. The spectrum is of independent electrons on a finer mesh, with the empty bands raised by HSE06's shift. Tauc's line is fitted where α is 30,000 to 200,000 per cm, and no gap is given where it ends well below the cells' lowest transitions. The index is at 633 nm, from ε∞ in a finite field, with that spectrum's dispersion.", "check_against_measurements": {"summary": "Against measurements on dense films and bulk glasses of oxides and oxynitrides, this method's mean error, and its root-mean-square error in a change, were: density 1% low and 5% (45 cases); Young's modulus 18% low and 21% (29 cases); index 1% high and 3% (34 cases); dielectric constant κ 3% low and 37% (76 cases); Tauc gap 13% low and 23% (31 cases, and 1 with no value). Over amorphous materials of all sorts, they were 1% high and 2% for 50 bond lengths, and 1% high and 13% for 53 coordination numbers. No formation energy or thermal conductivity was compared.", "properties": {"density": {"bar": "met", "least_change_taken_as_resolved": "12%"}, "Young's modulus": {"bar": "missed, with an error in a change of 21% (23% among films), against a bar of 11% and 64% for predicting no change", "least_change_taken_as_resolved": "26%"}, "refractive index": {"bar": "missed, with an error in a change of 4.1% among films, against a bar of 3.5% and 19% for predicting no change", "least_change_taken_as_resolved": "7%"}, "dielectric constant κ": {"bar": "missed, with an error in a change of 37% (45% among films), against a bar of 15% and 90% for predicting no change", "least_change_taken_as_resolved": "45%"}, "Tauc gap": {"bar": "missed, with an error in a change of 23%, against a bar of 9% and 39% for predicting no change", "least_change_taken_as_resolved": "26%"}, "mean bond length": {"bar": "missed, with an error in a change of 2.7% among films, against a bar of 2% and 22% for predicting no change", "least_change_taken_as_resolved": "4%"}, "mean coordination number": {"bar": "missed, with an error in a change of 13% (15% among films), against a bar of 10% and 69% for predicting no change", "least_change_taken_as_resolved": "17%"}}}, "atoms_in_the_cell": {"Al": 19, "N": 27, "O": 32, "Si": 22}, "density_g_per_cm3": 2.99, "youngs_modulus_gpa": 175.395, "mean_coordination": 4.098, "mean_bond_length_angstrom": 1.761, "formation_energy_ev_per_atom": -2.16, "static_dielectric_constant": 7.864, "refractive_index": 1.819, "tauc_gap_ev": 5.088, "bulk_modulus_gpa": 125.536, "shear_modulus_gpa": 69.209, "electronic_dielectric_constant": 3.24, "hse06_gap_between_levels_at_gamma_ev": 4.447, "failures": [], "structure_from_the_learned_potential": {"cubic_cell_side_angstrom": 10.391, "positions_angstrom": {"Al": [[2.09, 7.382, 2.079], [0.247, 5.982, 0.912], [5.935, 5.011, 3.378], [3.766, 8.919, 4.024], [5.684, 3.109, 1.749], [2.778, 1.724, 4.076], [8.02, 6.592, 4.288], [1.02, 9.912, 9.485], [6.344, 1.961, 4.508], [9.227, 5.174, 7.402], [1.116, 2.923, 7.084], [7.007, 8.857, 10.023], [2.712, 2.181, 10.003], [7.316, 0.512, 6.923], [4.419, 0.379, 6.289], [6.72, 9.594, 4.28], [2.705, 4.323, 2.033], [7.293, 1.495, 10.056], [4.677, 5.95, 0.598]], "N": [[2.341, 7.178, 7.286], [4.149, 9.358, 7.385], [3.79, 5.856, 9.294], [8.052, 8.094, 0.928], [10.182, 1.75, 6.817], [1.31, 1.095, 10.3], [9.751, 2.069, 1.831], [2.448, 8.492, 9.487], [4.567, 4.586, 2.03], [6.042, 0.313, 5.52], [1.478, 5.706, 2.373], [5.67, 4.074, 8.474], [7.095, 7.988, 5.261], [9.83, 9.754, 2.641], [8.844, 9.833, 6.515], [4.349, 2.081, 7.045], [7.019, 9.008, 8.032], [9.73, 1.893, 4.241], [6.493, 5.795, 0.179], [5.508, 6.806, 7.332], [4.106, 7.327, 4.961], [1.237, 9.907, 7.646], [3.694, 7.355, 1.343], [1.115, 5.904, 9.733], [5.275, 8.343, 9.763], [3.765, 4.889, 6.509], [7.058, 6.294, 2.813]], "O": [[10.376, 3.491, 10.108], [8.267, 4.622, 8.742], [2.388, 3.744, 0.406], [5.039, 1.551, 2.225], [3.89, 10.015, 0.938], [9.021, 5.56, 1.099], [0.456, 7.733, 1.37], [5.341, 9.421, 3.027], [2.198, 2.73, 5.664], [9.753, 6.754, 4.123], [8.833, 6.89, 7.022], [1.908, 3.079, 3.077], [2.157, 3.084, 8.52], [7.581, 2.128, 5.885], [0.488, 4.488, 7.726], [6.271, 5.499, 5.077], [4.435, 1.968, 9.794], [8.941, 1.332, 9.815], [6.61, 3.316, 3.309], [10.119, 4.316, 3.569], [6.56, 0.107, 0.596], [4.38, 2.716, 4.546], [6.586, 1.452, 8.412], [0.688, 9.88, 5.124], [2.084, 8.604, 3.358], [9.106, 4.182, 5.938], [7.517, 0.592, 3.358], [9.9, 9.375, 10.113], [1.739, 0.726, 3.069], [6.819, 3.097, 0.301], [1.669, 5.779, 5.013], [3.448, 0.135, 4.813]], "Si": [[6.932, 4.508, 9.587], [5.251, 0.069, 1.676], [0.21, 2.855, 3.108], [8.103, 8.326, 6.814], [5.394, 8.374, 8.082], [9.59, 8.789, 1.18], [0.931, 9.833, 3.551], [0.538, 5.682, 3.84], [3.755, 3.254, 6.002], [10.24, 1.929, 0.185], [1.193, 4.246, 9.338], [9.097, 0.921, 2.969], [3.831, 8.558, 0.176], [5.669, 6.923, 5.63], [2.554, 8.855, 7.695], [2.917, 6.332, 5.898], [4.698, 5.386, 7.943], [9.148, 2.577, 5.719], [7.672, 6.431, 1.262], [2.365, 6.737, 8.999], [5.194, 2.433, 8.427], [0.047, 0.05, 6.533]]}}, "structure_relaxed_by_dft": {"cubic_cell_side_angstrom": 10.392, "positions_angstrom": {"Al": [[2.079, 7.381, 2.078], [0.234, 5.973, 0.91], [5.946, 5.011, 3.379], [3.767, 8.913, 4.02], [5.682, 3.107, 1.753], [2.78, 1.722, 4.08], [8.012, 6.581, 4.298], [1.022, 9.917, 9.48], [6.349, 1.959, 4.509], [9.229, 5.181, 7.41], [1.117, 2.932, 7.082], [7.01, 8.866, 10.014], [2.714, 2.184, 10.0], [7.325, 0.522, 6.922], [4.428, 0.377, 6.282], [6.725, 9.591, 4.273], [2.705, 4.318, 2.04], [7.295, 1.495, 10.053], [4.665, 5.943, 0.597]], "N": [[2.346, 7.183, 7.279], [4.155, 9.359, 7.382], [3.786, 5.857, 9.289], [8.045, 8.1, 0.915], [10.184, 1.758, 6.82], [1.315, 1.095, 10.3], [9.758, 2.06, 1.831], [2.451, 8.496, 9.479], [4.568, 4.591, 2.041], [6.054, 0.308, 5.517], [1.468, 5.697, 2.37], [5.675, 4.073, 8.472], [7.1, 7.99, 5.271], [9.831, 9.752, 2.641], [8.853, 9.842, 6.527], [4.355, 2.076, 7.04], [7.022, 9.016, 8.037], [9.719, 1.898, 4.245], [6.482, 5.804, 0.168], [5.51, 6.813, 7.333], [4.108, 7.318, 4.958], [1.246, 9.918, 7.64], [3.687, 7.352, 1.341], [1.11, 5.91, 9.732], [5.273, 8.36, 9.765], [3.768, 4.89, 6.508], [7.056, 6.305, 2.814]], "O": [[10.383, 3.497, 10.121], [8.272, 4.624, 8.75], [2.394, 3.745, 0.41], [5.036, 1.551, 2.224], [3.884, 10.016, 0.946], [9.007, 5.562, 1.099], [0.447, 7.724, 1.376], [5.34, 9.419, 3.025], [2.201, 2.729, 5.663], [9.746, 6.75, 4.133], [8.841, 6.898, 7.047], [1.906, 3.08, 3.083], [2.161, 3.087, 8.518], [7.578, 2.134, 5.892], [0.49, 4.497, 7.728], [6.291, 5.498, 5.081], [4.432, 1.96, 9.785], [8.944, 1.331, 9.818], [6.61, 3.312, 3.308], [10.118, 4.313, 3.582], [6.562, 0.111, 0.597], [4.384, 2.704, 4.547], [6.592, 1.453, 8.409], [0.69, 9.869, 5.126], [2.084, 8.605, 3.354], [9.102, 4.191, 5.947], [7.513, 0.592, 3.353], [9.91, 9.364, 10.105], [1.74, 0.728, 3.07], [6.81, 3.094, 0.299], [1.677, 5.774, 5.006], [3.452, 0.128, 4.81]], "Si": [[6.932, 4.513, 9.59], [5.251, 0.069, 1.674], [0.203, 2.852, 3.113], [8.11, 8.335, 6.822], [5.397, 8.381, 8.086], [9.585, 8.787, 1.174], [0.929, 9.833, 3.55], [0.535, 5.682, 3.841], [3.76, 3.253, 6.003], [10.247, 1.927, 0.188], [1.198, 4.252, 9.339], [9.097, 0.922, 2.972], [3.83, 8.558, 0.179], [5.673, 6.921, 5.634], [2.559, 8.862, 7.686], [2.923, 6.332, 5.895], [4.704, 5.391, 7.942], [9.146, 2.583, 5.728], [7.658, 6.44, 1.259], [2.36, 6.738, 8.992], [5.199, 2.431, 8.421], [0.052, 0.057, 6.533]]}}, "run_times": ["melt and quench on the learned potential PET-MAD-S 1.6 (with VASP's single points, to correct its pressure), 6 runs (100 to 105 atoms): 5,376 to 6,246 s each on 4 vCPUs (AMD EPYC).", "r²SCAN+rVV10 relaxation in VASP, 6 runs (100 to 105 atoms): 241 to 412 s each on 16 vCPUs (AMD EPYC, Intel Xeon).", "r²SCAN response to a field in VASP, 4 runs (100 to 105 atoms): 430 to 1,194 s each on 16 vCPUs (AMD EPYC, Intel Xeon).", "r²SCAN+rVV10 force constants in VASP, 4 runs (100 to 105 atoms): 381 to 483 s each on 16 vCPUs (AMD EPYC, Intel Xeon).", "r²SCAN+rVV10 elastic constants in VASP, 6 runs (100 to 105 atoms): 684 to 1,093 s each on 16 vCPUs (AMD EPYC).", "HSE06 levels in VASP, 4 runs (100 to 105 atoms): 106 to 130 s each on 16 vCPUs (AMD EPYC, Intel Xeon).", "r²SCAN optical spectrum in VASP, 4 runs (100 to 105 atoms): 432 to 658 s each on 16 vCPUs (AMD EPYC, Intel Xeon)."]}